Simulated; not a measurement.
{"formula": "IrSn2", "space_group": "Fm-3m", "property": "plasma frequency and Fermi velocity", "method": {"name": "r²SCAN", "program": "The DFT code and BoltzTraP2 26.3.1", "known_error": "In our tests on 28 metals, its plasma frequencies missed the measured ones by 13% in the median and were mostly too high, most of all in the magnets Fe and FeSn, at 1.7 and 2.6 times the measured."}, "notes": ["BoltzTraP2 interpolated the bands from 120 irreducible k-points. The sums over the Fermi surface are at 300 K, without spin–orbit coupling. The plasma frequency is Drude's, unscreened. All electrons are taken to have one mean free path λ, which isn't calculated. Correlations that make electrons heavier are left out."], "caution": "The crystal's structure or ground state is in some doubt; see the notes after the results.", "structure": {"cell": {"a": 6.367}, "sites": [["Ir", "4a", 0, 0, 0], ["Sn", "8c", 0.25, 0.25, 0.25]], "relaxed_in": "r²SCAN", "starting_structure": "a measured one from the Crystallography Open Database"}, "values": {"plasma_frequency_eV": 6.03, "rms_fermi_velocity_1e5_m_per_s": 8.64, "resistivity_times_mean_free_path_1e-16_ohm_m2": 12.1}, "ground_state": {"method": "r²SCAN", "program": "dft", "energy_above_hull_meV_per_atom": 0, "magnetic_order": "none"}, "notes_on_the_results": {"notes": ["The remaining notes are on the crystal's structure and ground state.", "Learned potentials relaxed some other structures of this formula and put them higher, and DFT didn't calculate them, so one may still be lower."]}, "run_times": {"this_property": ["r²SCAN single point with band energies, 3 runs (3 atoms, 9×9×9 k-mesh): from 2 s (bands at 47 k-points) to 6 s (bands at 320 k-points) on 4 vCPUs (AMD EPYC), summing to 11 s.", "BoltzTraP2, band interpolation and Boltzmann transport, 2 runs (3 atoms, 3 bands): 8 s (120 irreducible k-points) and 10 s (47 irreducible k-points) on 4 vCPUs (AMD EPYC).", "Together these used 1.9 vCPU-minutes."]}}